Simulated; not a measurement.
{"formula": "Ni3(SeO3)3·H2O", "space_group": "P-1", "property": "refractive index and optical absorption", "method": {"name": "r²SCAN+U by independent particles, moved to HSE06's gap, without excitons, local fields, phonons or spin–orbit coupling", "program": "dft", "known_error": "We have no test on magnets, and in our tests on 54 other crystals with direct gaps over 1.2 eV, it missed the refractive index measured below the gap by 3% on average."}, "notes": ["In a magnet one shift for all transitions is crude, and those within an ion's own shell, which colour many such crystals, are missing.", "The onsets share the error of HSE06's gap. In our tests on 44 magnetic insulators of 3d metals, HSE06 missed the measured gap, mostly an edge of absorption, by 0.7 eV on average, and was usually too wide.", "The remaining notes are on the crystal's structure and ground state.", "In our tests on oxides of divalent Mn or Ni, the gap in r²SCAN with a U was mostly too narrow, by up to 1.8 eV.", "r²SCAN+U can choose the wrong magnetic order, or give one to a crystal that really has none."], "caution": "The crystal's structure or ground state is in some doubt; see the notes after the results.", "values": {"refractive_index_at_long_wavelengths": 1.86, "electronic_permittivity": 3.45, "refractive_index_at_589_nm": 1.89, "refractive_index_at_589_nm_by_polarisation": {"at 31° from c": 1.86, "at 60° from b": 1.89, "at 29° from a": 1.93}, "birefringence_at_long_wavelengths": 0.061, "birefringence_at_589_nm": 0.065, "abbe_number": 34, "onset_of_direct_absorption_at_1_per_μm_eV": 4.59, "onset_above_band_gap_eV": 0.04, "onset_of_direct_absorption_at_10_per_μm_eV": 5.38, "direct_absorption_at_589_nm_per_μm": 0, "efficiency_of_an_ideal_solar_cell_0.5_μm_thick_by_direct_absorption_percent": 0.0}, "structure": {"cell": {"a": 8, "b": 8.17, "c": 8.43, "alpha": 69.49, "beta": 62.62, "gamma": 67.87}, "sites": [["Ni", "1a", 0, 0, 0], ["Ni", "1h", 0.5, 0.5, 0.5], ["Ni", "2i", 0.1523, 0.5374, 0.3008], ["Ni", "2i", 0.2103, 0.3669, 0.8898], ["H", "2i", 0.4406, 0.3132, 0.0919], ["H", "2i", 0.4633, 0.6217, 0.8189], ["Se", "2i", 0.0676, 0.7368, 0.7363], ["Se", "2i", 0.2981, 0.1702, 0.5605], ["Se", "2i", 0.3246, 0.8297, 0.2027], ["O", "2i", 0.0373, 0.4462, 0.1701], ["O", "2i", 0.0503, 0.1914, 0.0623], ["O", "2i", 0.096, 0.3276, 0.5252], ["O", "2i", 0.1983, 0.7873, 0.1106], ["O", "2i", 0.2091, 0.0161, 0.7437], ["O", "2i", 0.2925, 0.6049, 0.7399], ["O", "2i", 0.306, 0.6372, 0.3768], ["O", "2i", 0.364, 0.2906, 0.6456], ["O", "2i", 0.4138, 0.3757, 0.1863], ["O", "2i", 0.4445, 0.2244, 0.9523]], "relaxed_in": "r²SCAN+U (U = 2.4 eV on Ni)", "starting_structure": "a measured one from the Crystallography Open Database"}, "ground_state": {"method": "r²SCAN+U", "program": "dft", "energy_above_hull_meV_per_atom": 0, "magnetic_order": "antiferromagnetic", "kind_of_order_is_decided_in_this_method": false}, "notes_on_the_results": {"notes": ["Every transition is moved up by 1.12 eV, which makes the least direct gap 4.56 eV, as in HSE06. That is also its band gap, to within 0.02 eV.", "The transition across r²SCAN+U's least direct gap is weak: its Kane energy 2|p|²/m is 0.01 eV, as a mean over polarisations. The first transition at that point whose mean Kane energy is 1 eV or more lies 1.93 eV higher.", "Some polarisation reaches 1 per μm at 4.56 eV, and at 4.89 eV all of them do, a spread of 0.33 eV. The first polarisation lies at 21° from c and the last nearly perpendicular to the ac plane, 73° apart.", "Up to 12 eV, the mean ε₂, smoothed by 0.1 eV, has a peak of 3.9 at 7.0 eV.", "The remaining notes are on the crystal's structure and ground state.", "The magnetic order is undecided, since the lowest states are too close to rank with confidence.", "In rougher runs, whose k-points may differ, another magnetic order lies only 1.2 meV per Ni above the one that is given, and has a gap in r²SCAN+U that is about 0.3 eV narrower."]}, "run_times": {"this_property": ["HSE06 single point with band energies (72 atoms, 4 k-points, bands at 6 k-points, spin-polarised): 2.4 min on 32 vCPUs (AMD EPYC).", "r²SCAN+U single point with independent-particle optics (72 atoms, 48 k-points, 585 bands, k·p interpolation between the k-points, spin-polarised): 8.1 min on 16 vCPUs (AMD EPYC).", "r²SCAN+U single point with independent-particle optics (72 atoms, 48 k-points, 1 k-point for the optics, 167 empty bands, spin-polarised): 14 min on 16 vCPUs (AMD EPYC).", "Together these used 7.2 vCPU-hours."]}}